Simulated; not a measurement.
{"property": "how strain changes a hop's barrier", "host": "3C-SiC", "formula": "SiC", "defect": "an interstitial Mn", "symbol": "Mn_i", "method": "Plane-wave PAW DFT, in a supercell of 256 sites with one k-point away from Γ, Gaussian smearing of 0.01 eV and no symmetry, at 0 K and without vibrations, dispersion or spin–orbit coupling. The starts are the lowest form and the highest saddle of the lowest path for long-range travel that a search with elastic bands had found in r²SCAN, without strain and with an older build. r²SCAN relaxed the atoms to 0.005 eV/Å without strain, and to 0.01 at each strain of the series. The saddle, to twice those forces, came from a minimum-mode search that tested its curvature and order once but not its ends, and was mostly followed by relaxations across that mode and our own Newton steps along it. HSE06 and PBEsol each moved the atoms again, without strain. Each method has its own lattice and elastic constants, and its cutoff's middle is 570 eV in r²SCAN, 390 eV in HSE06 and 390 eV in PBEsol. Each relaxed cell was searched for lower electronic states, with an open shell's net spin held. A strained one starts from the unstrained structure and magnetic order, so another form may come lower under strain. Dipoles come from the stress less the perfect supercell's, averaged over the defect's own symmetry. Charged formation energies have Kumagai and Oba's correction, with r²SCAN's static permittivity and its slope in the strain. Their dipoles take the band edge's own slope, in place of the program's estimated offset. A barrier is a plain difference of energies.", "known_error": "This kind missed its check against measurements. The main methods missed five measured migration volumes, all small, by 93% of their mean size on average. Only one was in a host with a gap, germanium, where r²SCAN has the right sign but over twice the size. No saddle's anisotropy was checked. A migration volume can depend on the supercell's size, mostly in oxides and Ge. In r²SCAN a larger supercell changed 13 of 77 migration volumes by over 10% and 0.5 Å³, with a median of 19% among those. Ten of them were among the 32 in oxides, and two among the five in Ge.", "definitions": "Strain and stress are positive in tension. The conventional cell's a lies along x and its b in the plane of x and y, and tensors are listed as xx, yy, zz, yz, xz and xy. The elastic dipole is minus the formation energy's slope in the strain, with the atoms' chemical potentials fixed. The relaxation volume is that energy's slope in the pressure, where 1 Å³ is 6.24 meV/GPa. It's the crystal's change of volume at a fixed number of sites. An atom's listed neighbours are only its nearest, and may leave out bonds that are over about a tenth longer. A charged defect's values depend on where its electrons go, and have the Fermi level tied to the valence band's top unless they name the conduction band. Where a strain splits either edge, dipoles and slopes take its mean. The barrier is the saddle's energy over the lowest form's, which needn't lie beside it, and leaves out the defect's formation. The migration dipole is the saddle's less the mean over the lowest form's orientations, and a positive migration volume means that pressure raises the barrier. Under biaxial strain the crystal is a film on the named plane with a free face, and under uniaxial stress a bar along the named direction with free sides, both by linear elasticity. Slopes are for the printed orientation under each equivalent plane or direction. The series takes at each sign the one that lowers the energy most, as if the defect could turn, and does so for the form and the saddle separately, so it gives the easiest copy of this hop, which needn't be enough for long-range travel. The barrier's slopes hold only while a strain splits the lowest form's orientations by less than kT.", "notes": ["By the search, a change of spin on the way could lower the barrier.", "This charge needn't be the stable one at a given Fermi level.", "In r²SCAN the search for lower electronic states lowered the saddle by 1.01 eV, and the values are for that lower state."], "host_crystal": {"space_group": "F-43m", "a_b_c_Å": {"r²SCAN": [4.357, 4.357, 4.357], "HSE06": [4.349, 4.349, 4.349], "PBEsol": [4.356, 4.356, 4.356]}, "volume_per_atom_Å3": {"r²SCAN": 10.34, "HSE06": 10.28, "PBEsol": 10.33}, "bulk_modulus_GPa": {"r²SCAN": 226, "HSE06": 232, "PBEsol": 221}, "elastic_constants_in_r²SCAN_GPa": {"C11": 413, "C12": 133, "C44": 260}, "band_gap_eV": {"r²SCAN": 1.72, "HSE06": 2.22, "PBEsol": 1.24}, "gap_under_pressure_meV_per_GPa": {"r²SCAN": -2.8, "HSE06": -2.6, "PBEsol": -4.0}}, "lowest_form": {"charge": 1, "net_spin_μB": 0, "structure_in_r²SCAN": {"point_group_within_0.04_Å": "-43m", "in_words": "One Mn lies between the sites, with 4 Si at 2.07 Å and 6 C at 2.18 Å.", "nearest_atoms_Å": ["Mn 0.00 0.00 0.00", "Si -1.20 -1.20 1.20", "Si 1.20 1.20 1.20", "Si 1.20 -1.20 -1.20", "Si -1.20 1.20 -1.20", "C 0.00 0.00 2.18", "C 0.00 0.00 -2.18", "C 0.00 -2.18 0.00", "C 2.18 0.00 0.00", "C -2.18 0.00 0.00", "C 0.00 2.18 0.00"]}, "Bader_charges_and_volumes_in_r²SCAN": "Mn +0.05 e and 9.2 Å³; the perfect host's C -2.89 e and 16.5 Å³; the perfect host's Si +2.89 e and 4.2 Å³", "elastic_dipole_eV": {"r²SCAN": [11.4, 11.4, 11.4, 0.0, 0.0, 0.0], "HSE06": [10.9, 10.9, 10.9, 0.0, 0.0, 0.0], "PBEsol": [10.2, 10.2, 10.2, 0.0, 0.0, 0.0]}, "relaxation_volume_Å3": {"r²SCAN": 8.1, "HSE06": 7.5, "PBEsol": 7.3}, "relaxation_volume_with_the_Fermi_level_at_the_conduction_band_Å3": {"r²SCAN": 7.6, "HSE06": 7.1, "PBEsol": 6.7}}, "saddle": {"charge": 1, "net_spin_μB": 4, "structure_in_r²SCAN": {"point_group_within_0.04_Å": "1", "in_words": "One Mn lies between the sites, with 1 C at 1.86 Å, 2 C at 2.05 to 2.11 Å, 3 Si at 2.06 to 2.23 Å and 1 Si at 2.67 Å. One Si has 3 C at 1.77 to 1.97 Å and 1 Mn at 2.06 Å, and lies 0.56 Å from a site of Si, which in the perfect crystal has 4 neighbours at a mean 1.89 Å. The host's other largest moves are C by 0.36 Å and Si by 0.36 Å. The largest moments, in μB, are 3.05 on Mn and 0.18 on C.", "nearest_atoms_Å": ["Si 0.15 0.52 0.88", "Mn -0.15 -0.52 -0.88", "C 1.45 1.38 1.70", "C 1.59 -1.17 -0.78", "C -0.83 -0.90 1.62", "C -0.89 1.37 -0.57", "C -0.80 -0.97 -2.83", "Si 0.38 -2.31 -1.88", "Si -2.06 0.22 -1.74", "Si -1.90 -2.01 0.47"]}, "Bader_charges_and_volumes_in_r²SCAN": "Mn +0.31 e and 9.8 Å³; Si +2.60 e and 5.2 Å³", "elastic_dipole_eV": {"r²SCAN": [21.5, 23.5, 21.9, 12.4, -1.8, -8.9], "HSE06": [21.7, 23.7, 21.9, 12.5, -2.0, -9.2], "PBEsol": [19.6, 21.5, 19.9, 11.3, -0.8, -8.0]}, "relaxation_volume_Å3": {"r²SCAN": 15.8, "HSE06": 15.5, "PBEsol": 14.7}, "relaxation_volume_with_the_Fermi_level_at_the_conduction_band_Å3": {"r²SCAN": 15.3, "HSE06": 15.1, "PBEsol": 14.1}}, "hop": {"largest_moves_between_its_ends": "Mn by (-1.3, -0.8, 0.8) Å", "barrier_eV": {"r²SCAN": 2.42, "HSE06": 2.26, "PBEsol": 2.79}, "migration_dipole_eV": {"r²SCAN": [10.1, 12.1, 10.4, 12.4, -1.8, -8.9], "HSE06": [10.8, 12.7, 11.0, 12.5, -2.0, -9.2], "PBEsol": [9.4, 11.4, 9.8, 11.3, -0.8, -8.0]}, "migration_volume_Å3": {"r²SCAN": 7.7, "HSE06": 7.9, "PBEsol": 7.4}, "slopes_of_the_barrier": {"meV_per_%_of_biaxial_strain": {"(0 0 1)": {"r²SCAN": -155, "HSE06": -162, "PBEsol": -139}, "(0 1 0)": {"r²SCAN": -127, "HSE06": -132, "PBEsol": -112}, "(1 0 0)": {"r²SCAN": -161, "HSE06": -164, "PBEsol": -145}}, "meV_per_%_of_strain_under_uniaxial_stress": {"[1 1 0]": {"r²SCAN": 2, "HSE06": 1, "PBEsol": 2}, "[1 -1 0]": {"r²SCAN": -166, "HSE06": -172, "PBEsol": -149}, "[1 0 -1]": {"r²SCAN": -84, "HSE06": -88, "PBEsol": -67}, "[0 1 1]": {"r²SCAN": -202, "HSE06": -205, "PBEsol": -183}, "[0 1 -1]": {"r²SCAN": 31, "HSE06": 31, "PBEsol": 29}, "[1 0 1]": {"r²SCAN": -50, "HSE06": -51, "PBEsol": -52}}}, "classical_rates_with_an_assumed_prefactor_of_1e13_per_s": {"at_400_°C": {"log10_of_hops_per_s": {"r²SCAN": -5.1, "HSE06": -3.9, "PBEsol": -7.9}, "factor_at_1_GPa_of_pressure": {"r²SCAN": 0.44, "HSE06": 0.43, "PBEsol": 0.45}, "range_of_the_methods_in_decades": 4.0}, "at_1000_°C": {"log10_of_hops_per_s": {"r²SCAN": 3.4, "HSE06": 4.1, "PBEsol": 2.0}, "factor_at_1_GPa_of_pressure": {"r²SCAN": 0.65, "HSE06": 0.64, "PBEsol": 0.66}, "range_of_the_methods_in_decades": 2.1}}}, "agreement_of_the_methods": "Each of the defect's volumes and slopes has 3 methods. Of the 13 that aren't close to zero, they agree on every sign, and their range is a median 11% of the largest size.", "series_in_r²SCAN": {"hydrostatic_pressure": {"volume_change_%": [-1.5, 0.0, 1.5], "pressure_GPa": [3.51, 0.0, -3.29], "lowest_form": {"mean_distance_from_Mn_to_its_4_nearest_Si_Å": [2.067, 2.074, 2.082]}, "saddle": {"mean_distance_from_Mn_to_its_2_nearest_C_Å": [1.944, 1.955, 1.966]}, "barrier_eV": [2.587, 2.422, 2.26]}, "biaxial_strain_on_(0 0 1)_unless_another_is_named": {"strain_%": [-2.0, -1.0, 0.0, 1.0, 2.0], "stress_GPa": [-9.86, -4.76, 0.0, 4.44, 8.6], "volume_change_per_unit_strain": 1.35, "lowest_form": {"mean_distance_from_Mn_to_its_4_nearest_Si_Å": [2.06, 2.067, 2.074, 2.081, 2.088]}, "saddle": {"plane": ["(0 1 0)", "(0 1 0)", null, "(1 0 0)", "(1 0 0)"], "mean_distance_from_Mn_to_its_2_nearest_C_Å": [1.942, 1.949, 1.955, 1.963, 1.972]}, "barrier_eV": [2.646, 2.541, 2.422, 2.256, 2.083]}, "uniaxial_stress_along_[1 1 0]_unless_another_is_named": {"strain_%": [-1.0, 0.0, 1.0], "stress_GPa": [-5.02, 0.0, 4.75], "volume_change_per_unit_strain": 0.72, "lowest_form": {"mean_distance_from_Mn_to_its_4_nearest_Si_Å": [2.071, 2.074, 2.078]}, "saddle": {"direction": ["[0 1 -1]", null, "[0 1 1]"], "mean_distance_from_Mn_to_its_2_nearest_C_Å": [1.952, 1.955, 1.961]}, "barrier_eV": [2.386, 2.422, 2.221]}}, "run_times": ["r²SCAN relaxation and search for lower states of the perfect supercell, in the DFT code (256 atoms): 160 s on 8 vCPUs (AMD EPYC).", "r²SCAN relaxation and search for lower states, in the DFT code (257 atoms): 536 s on 8 vCPUs (AMD EPYC 9755).", "r²SCAN relaxations and searches for lower states under strain of the perfect supercell, in the DFT code, 7 runs (256 atoms): 246 to 801 s each on 8 vCPUs (AMD EPYC).", "r²SCAN relaxations and searches for lower states under strain, in the DFT code (257 atoms): 4,697 s on 8 vCPUs (AMD EPYC 9755).", "r²SCAN saddle search and search for lower states, in the DFT code (257 atoms): 9,771 s on 8 vCPUs (Intel Xeon).", "r²SCAN saddle searches and searches for lower states under strain, in the DFT code (257 atoms): 6,026 s on 8 vCPUs (AMD EPYC 9755).", "HSE06 relaxation and search for lower states of the perfect supercell, in the DFT code (256 atoms): 32 s on one H200.", "HSE06 relaxation and search for lower states, in the DFT code (257 atoms): 41 s on one H100.", "HSE06 saddle search and search for lower states, in the DFT code (257 atoms): 40 s on one H100.", "PBEsol relaxation and search for lower states of the perfect supercell, in the DFT code (256 atoms): 73 s on 8 vCPUs (AMD EPYC).", "PBEsol relaxation and search for lower states, in the DFT code (257 atoms): 356 s on 8 vCPUs (Intel Xeon).", "PBEsol saddle search and search for lower states, in the DFT code (257 atoms): 337 s on 8 vCPUs (AMD EPYC 9755)."]}